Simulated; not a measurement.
{"material": "I4₁/amd Mo₂N(001) on Pm-3m YPt₃(100)", "family": "joints between two conductors", "design": {"substrate": "YPt3", "film": "Mo2N", "fit": 1}, "method": "One abrupt interface between two stoichiometric slabs in vacuum, at 0 K, with the film strained to the substrate. Indices are on the axes of each space group's standard setting. Each crystal was relaxed beforehand in r²SCAN+rVV10 in VASP. The learned potential PET-MAD ranked its faces and endings, and with D3 chose the arrangement, and but for magnetic metals and some other magnets set the film's thinning and inner displacements and each slab's far face, which DFT holds as they are. r²SCAN+rVV10 in our DFT code (PAW, 480 eV, dipole correction) relaxed up to 6 Å on each side of the interface, and the same atoms of each slab alone, for up to three pairs of endings. The values are those of the pair with the highest work of separation less the cost of its two cuts, which is the potential's less what the bare slabs gain in DFT.", "check_against_measurements": {"summary": "The works were compared with published values for 30 pairs. The 6 pairs of solid elements, whose values rest on estimated surface energies, were 0.27 J/m² off (root mean square), but the 24 of a metal on a carbide, nitride or boride, mostly measured as liquid drops and then raised by 28% (the median by which the solid metals' calculated surface energies exceed their liquids' measured surface tensions), were 1.3 J/m² too high on average, and their differences hardly beat predicting none (1.15 against 1.26 J/m²). The work functions of 41 faces, nearly all of elements, were 0.31 eV off, and 0.11 eV too low on average. Works between other compounds, and the distance, are unchecked. About a fifth of the library was added after this comparison: most of its magnets, ordered alloys and semimetals, every crystal of over 24 atoms, and those with Pr, Nd or a noble gas.", "properties": {"work of separation": {"bar": "missed, with an error in a change of 1.18 J/m², against a bar of 0.45 and 1.44 for predicting no change", "least_change_taken_as_resolved": "1.45 J/m²"}, "contact potential": {"bar": "missed, with an error in a change of 0.41 eV, against a bar of 0.30 and 0.82 for predicting no change", "least_change_taken_as_resolved": "0.45 eV"}}}, "warnings": ["Nothing tests how far the two crystals would react in time, or whether this interface could be grown. Other faces, endings or oxygen contents can give very different values."], "substrate": {"formula": "YPt3", "space_group": "Pm-3m", "lattice_lengths_A": [4.088, 4.088, 4.088], "face": "(100)", "cells_in_the_ending": 1, "outer_planes_before_relaxing": "Pt₂, YPt at 2.0 Å", "on_the_relaxed_bare_face": "each element's outermost atom lies at a depth of 0.0 Å for Pt and 1.9 Å for Y", "bare_work_function_eV": 5.36}, "film": {"formula": "Mo2N", "space_group": "I4_1/amd", "lattice_lengths_A": [4.255, 4.255, 7.913], "face": "(001)", "cells_in_the_ending": 1, "outer_planes_before_relaxing": "Mo₂N, Mo₂N at 2.1 Å", "on_the_relaxed_bare_face": "each element's outermost atom lies at a depth of 0.0 Å for N and 0.4 Å for Mo", "note": "The lattice lengths are the unstrained crystal's, and the bare levels the strained film's.", "bare_work_function_eV": 3.8}, "fit": "1 cell of Mo₂N(001) on 1 of YPt₃(100), with [010] along [010], in 16.7 Å² and 30 atoms; the film is strained by −3.9% and −3.9% in the plane and +6.7% along its normal", "values": {"work_of_separation_J_per_m2": 3.97, "shortest_distance_across_A": 2.15, "contact_potential_eV": -1.56}, "standard_errors": {}, "definitions": {"work_of_separation_J_per_m2": "The energy to part the interface into two relaxed slabs, with the film still strained.", "shortest_distance_across_A": "The shortest distance between an atom of the substrate and one of the film.", "contact_potential_eV": "The film's work function less the substrate's, on the bare faces that join."}, "search": ["the learned potential PET-MAD, with D3's dispersion, relaxed 32 placings of 2 pairs of endings, and has a work of separation of 4.24 J/m² for this one", "YPt₃ ends, before relaxing and in one cell of its face, in Pt₂, YPt at 2.0 Å", "Mo₂N ends, before relaxing and in one cell of its face, in Mo₂N, Mo₂N at 2.1 Å"], "other_endings": ["in the same DFT with YPt₃ ending in YPt, Pt₂ at 2.0 Å, which ranks 0.18 J/m² behind: contact potential −0.20 eV and work of separation 3.78 J/m², with a bare work function of 4.01 eV for YPt₃ and N–Y nearest across (its joined cell's furthest atom, of Pt, moved 0.17 Å)"], "bonding": "shortest distance across 2.15 Å (N–Pt, the film's atom first); contacts within 1.17 times their covalent radii and 0.7 Å of both atoms' shortest: N–Pt 6.0 per nm² at 2.15 Å, Mo–Pt 23.9 per nm² at 2.82–2.89 Å", "structure": {"cell_A": [[4.088, 0.0, 0.0], [0.0, 4.088, 0.0], [0.0, 0.0, 38.4]], "symbols": "Y Pt Pt Pt Y Pt Pt Pt Y Pt Pt Pt Mo N Mo Mo N Mo Mo N Mo Mo N Mo Mo N Mo Mo N Mo", "substrate_atoms": 12, "positions_from_the_learned_potential_A": [[4.09, 0.0, 7.58], [2.04, 2.05, 7.89], [0.0, 2.05, 9.77], [2.04, 0.0, 9.77], [4.09, 0.0, 11.83], [2.04, 2.05, 11.86], [0.0, 2.04, 13.89], [2.04, 4.09, 13.87], [0.0, 0.0, 15.91], [2.05, 2.05, 15.92], [0.01, 2.05, 17.88], [2.05, 0.0, 18.18], [4.07, 2.05, 30.44], [4.08, 0.01, 30.82], [2.03, 0.01, 30.45], [2.03, 2.05, 28.67], [4.07, 2.05, 28.4], [4.07, 0.01, 28.54], [2.03, 0.01, 26.32], [2.03, 2.05, 26.53], [4.07, 2.06, 26.25], [4.07, 0.01, 24.45], [2.03, 0.01, 24.18], [2.03, 2.06, 24.38], [0.0, 2.05, 22.15], [4.07, 0.01, 22.33], [2.03, 0.01, 22.06], [2.03, 2.04, 20.07], [4.08, 2.06, 20.04], [4.05, 0.01, 20.24]], "relaxed_positions_A": [[4.09, 0.0, 7.58], [2.04, 2.05, 7.89], [0.0, 2.05, 9.77], [2.04, 0.0, 9.77], [4.09, 0.0, 11.83], [2.04, 2.05, 11.86], [-0.0, 2.05, 13.89], [2.04, 4.09, 13.88], [-0.0, 0.0, 15.92], [2.04, 2.05, 15.92], [-0.0, 2.05, 17.89], [2.04, 0.0, 18.13], [4.08, 2.05, 30.38], [4.09, 0.0, 30.75], [2.04, 0.01, 30.39], [2.04, 2.05, 28.61], [4.08, 2.05, 28.33], [4.08, 0.0, 28.48], [2.04, 0.01, 26.25], [2.04, 2.05, 26.46], [4.08, 2.05, 26.19], [4.08, 0.01, 24.42], [2.04, 0.01, 24.11], [2.04, 2.05, 24.29], [-0.0, 2.05, 22.17], [4.08, 0.01, 22.28], [2.04, 0.01, 21.97], [2.04, 2.05, 20.08], [4.09, 2.05, 20.05], [4.08, 0.01, 20.17]], "largest_force_eV_per_A": 0.044}, "run_times": ["structure search with the learned potential PET-MAD and D3 (30 atoms): 135 s on 16 vCPUs (AMD EPYC).", "r²SCAN+rVV10 relaxation of a slab in our DFT code, 5 runs (12 to 30 atoms): 31 to 112 s each on 16 vCPUs (AMD EPYC).", "r²SCAN+rVV10 single point of a slab in our DFT code, 5 runs (12 to 30 atoms): 10 to 64 s each on 16 vCPUs (AMD EPYC, Intel Xeon)."]}